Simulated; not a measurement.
{"series": "Ions by the loss of CNMe from Mo(CO)ₙ(CNMe), in the gas", "what_changes": "the number of CO ligands, n", "about": "These values are gathered from the members' own records, and the series may have further members that aren't given here. A pair of members is compared in the methods that have both. The methods disagree on it if two put it in opposite orders, each by more than any stated margin, and it's otherwise too close to tell if one is within that margin. Signs are counted likewise. A percentage is null where the mean size is within the margin. Agreement between methods doesn't show that they're right.", "quantities": [{"quantity": "the threshold at 0 K of dissociative attachment, with the electron on what is lost, in eV", "methods_and_checks": ["A threshold is the least energy that an electron has to bring for the parts at rest, with no barrier or resonance calculated, and a negative one means that the step gives out energy. Single points in PySCF, in a triple-zeta basis with diffuse functions (quadruple zeta for CCSD(T)), on ωB97X-D3(BJ) structures, with a shared spin–orbit shift and, unless the value is vertical, zero-point energy. A member may never have been made. Each ion has the lowest form that any start reached. Other isomers weren't searched for, and may lie lower. Thresholds of attachment aren't checked against measurements."], "members": [{"member": "e⁻ + Mo(CNMe) → Mo + CNMe⁻ (as loosely held pieces)", "note": "CNMe⁻ has 1 stretched or broken N–C bond (3.40 Å). Without the long bond, its pieces are CN (Hirshfeld charge -0.92) and CH3 (Hirshfeld charge -0.08). So this value isn't comparable with an intact ion's. The septet of Mo(CNMe) lies too close to its quintet to be sure of its spin. In the reference determinant of B2GP-PLYP-D3(BJ), Mo(CNMe) is a mixture of spins (⟨S²⟩ is 6.52, against 6.00 for a pure quintet), which makes B2GP-PLYP-D3(BJ) less sure.", "ωB97M-V": 0.71, "PBE0-D3(BJ)": 1.11, "r²SCAN-D4": 0.99, "B2GP-PLYP-D3(BJ)": 0.8, "CCSD(T)": 0.76}, {"member": "e⁻ + Mo(CO)(CNMe) → Mo(CO) + CNMe⁻ (as loosely held pieces)", "note": "CNMe⁻ has 1 stretched or broken N–C bond (3.40 Å). Without the long bond, its pieces are CN (Hirshfeld charge -0.92) and CH3 (Hirshfeld charge -0.08). So this value isn't comparable with an intact ion's. The quintet of Mo(CO)(CNMe) lies too close to its triplet to be sure of its spin.", "ωB97M-V": 1.79, "PBE0-D3(BJ)": 2.17, "r²SCAN-D4": 2.07, "B2GP-PLYP-D3(BJ)": 2.3, "CCSD(T)": 1.95}, {"member": "e⁻ + Mo(CO)2(CNMe) → Mo(CO)2 + CNMe⁻ (as loosely held pieces)", "note": "CNMe⁻ has 1 stretched or broken N–C bond (3.40 Å). Without the long bond, its pieces are CN (Hirshfeld charge -0.92) and CH3 (Hirshfeld charge -0.08). So this value isn't comparable with an intact ion's. The singlet of Mo(CO)2 lies too close to its triplet to be sure of its spin.", "ωB97M-V": 2.53, "PBE0-D3(BJ)": 2.94, "r²SCAN-D4": 2.79, "B2GP-PLYP-D3(BJ)": 2.93, "CCSD(T)": 2.71}, {"member": "e⁻ + Mo(CO)3(CNMe) → Mo(CO)3 + CNMe⁻ (as loosely held pieces)", "note": "CNMe⁻ has 1 stretched or broken N–C bond (3.40 Å). Without the long bond, its pieces are CN (Hirshfeld charge -0.92) and CH3 (Hirshfeld charge -0.08). So this value isn't comparable with an intact ion's.", "ωB97M-V": 1.89, "PBE0-D3(BJ)": 2.18, "r²SCAN-D4": 1.99, "B2GP-PLYP-D3(BJ)": 2.06}, {"member": "e⁻ + Mo(CO)4(CNMe) → Mo(CO)4 + CNMe⁻ (as loosely held pieces)", "note": "CNMe⁻ has 1 stretched or broken N–C bond (3.40 Å). Without the long bond, its pieces are CN (Hirshfeld charge -0.92) and CH3 (Hirshfeld charge -0.08). So this value isn't comparable with an intact ion's.", "ωB97M-V": 1.93, "PBE0-D3(BJ)": 2.2, "r²SCAN-D4": 1.99, "B2GP-PLYP-D3(BJ)": 2.1}, {"member": "e⁻ + Mo(CO)5(CNMe) → Mo(CO)5 + CNMe⁻ (as loosely held pieces)", "note": "CNMe⁻ has 1 stretched or broken N–C bond (3.40 Å). Without the long bond, its pieces are CN (Hirshfeld charge -0.92) and CH3 (Hirshfeld charge -0.08). So this value isn't comparable with an intact ion's.", "ωB97M-V": 2.0, "PBE0-D3(BJ)": 2.25, "r²SCAN-D4": 2.01, "B2GP-PLYP-D3(BJ)": 2.18}], "agreement": {"margin": 0.05, "all methods": {"on_each_member's_sign": {"agree": 6, "disagree": 0}, "on_each_pair's_order": {"agree": 9, "disagree": 3, "too_close_to_tell": 3}}, "PBE0-D3(BJ) against ωB97M-V": {"on_each_member's_sign": {"agree": 6, "disagree": 0}, "on_each_pair's_order": {"agree": 11, "disagree": 0, "too_close_to_tell": 4}, "mean_difference": 0.333, "mean_absolute_difference_as_percent_of_the_mean_size": 18.4, "mean_absolute_difference_in_changes_between_members_as_percent_of_their_mean_size": 13.1}, "r²SCAN-D4 against ωB97M-V": {"on_each_member's_sign": {"agree": 6, "disagree": 0}, "on_each_pair's_order": {"agree": 9, "disagree": 3, "too_close_to_tell": 3}, "mean_difference": 0.165, "mean_absolute_difference_as_percent_of_the_mean_size": 9.1, "mean_absolute_difference_in_changes_between_members_as_percent_of_their_mean_size": 22.2}, "B2GP-PLYP-D3(BJ) against ωB97M-V": {"on_each_member's_sign": {"agree": 6, "disagree": 0}, "on_each_pair's_order": {"agree": 11, "disagree": 3, "too_close_to_tell": 1}, "mean_difference": 0.253, "mean_absolute_difference_as_percent_of_the_mean_size": 14.0, "mean_absolute_difference_in_changes_between_members_as_percent_of_their_mean_size": 28.7}, "CCSD(T) against ωB97M-V": {"on_each_member's_sign": {"agree": 3, "disagree": 0}, "on_each_pair's_order": {"agree": 3, "disagree": 0}, "mean_difference": 0.13, "mean_absolute_difference_as_percent_of_the_mean_size": 7.8, "mean_absolute_difference_in_changes_between_members_as_percent_of_their_mean_size": 7.1}}}, {"quantity": "the threshold at 0 K of dissociative ionisation, in eV", "methods_and_checks": ["A threshold is the least energy that an electron has to bring for the parts at rest, with no barrier or resonance calculated, and a negative one means that the step gives out energy. Single points in PySCF, in a triple-zeta basis with diffuse functions (quadruple zeta for CCSD(T)), on ωB97X-D3(BJ) structures, with a shared spin–orbit shift and, unless the value is vertical, zero-point energy. A member may never have been made. Each ion has the lowest form that any start reached. Other isomers weren't searched for, and may lie lower. The check that follows covers only the members that are marked as within it. On 16 measured thresholds of dissociative ionisation (of halomethanes, three hydrides and three carbonyls), ωB97M-V is off by a mean of 0.25 eV (2.1%), which passes the limit of 3% that was set beforehand, as do its trends."], "members": [{"member": "e⁻ + Mo(CNMe) → Mo⁺ + CNMe + 2 e⁻", "note": "The septet of Mo(CNMe) lies too close to its quintet to be sure of its spin. In the reference determinant of B2GP-PLYP-D3(BJ), Mo(CNMe) is a mixture of spins (⟨S²⟩ is 6.52, against 6.00 for a pure quintet), which makes B2GP-PLYP-D3(BJ) less sure.", "ωB97M-V": 7.39, "PBE0-D3(BJ)": 7.99, "r²SCAN-D4": 8.37, "B2GP-PLYP-D3(BJ)": 7.6, "CCSD(T)": 7.69}, {"member": "e⁻ + Mo(CO)(CNMe) → Mo(CO)⁺ + CNMe + 2 e⁻", "note": "ωB97M-V is 0.39 eV from CCSD(T) for this value, so the main value is unsure. CCSD(T) is unsure, since its triples move it by 0.85 eV for this value. Its own record has more doubts.", "ωB97M-V": 7.69, "PBE0-D3(BJ)": 8.32, "r²SCAN-D4": 8.61, "B2GP-PLYP-D3(BJ)": 8.34, "CCSD(T)": 8.08}, {"member": "e⁻ + Mo(CO)2(CNMe) → Mo(CO)2⁺ + CNMe + 2 e⁻", "note": "ωB97M-V is 0.44 eV from CCSD(T) for this value, so the main value is unsure. CCSD(T) is unsure, since its triples move it by 1.12 eV for this value.", "ωB97M-V": 8.92, "PBE0-D3(BJ)": 9.7, "r²SCAN-D4": 10.01, "B2GP-PLYP-D3(BJ)": 9.88, "CCSD(T)": 9.36}, {"member": "e⁻ + Mo(CO)3(CNMe) → Mo(CO)3⁺ + CNMe + 2 e⁻", "note": "ωB97M-V lies 0.56 eV outside the other functionals' range for this value, so the main value is unsure. In smaller compounds of transition metals where it did so, CCSD(T) usually lay towards the others.", "ωB97M-V": 9.37, "PBE0-D3(BJ)": 9.94, "r²SCAN-D4": 10.1, "B2GP-PLYP-D3(BJ)": 10.14}, {"member": "e⁻ + Mo(CO)5(CNMe) → Mo(CO)5⁺ + CNMe + 2 e⁻", "note": "ωB97M-V lies 0.61 eV outside the other functionals' range for this value, so the main value is unsure. In smaller compounds of transition metals where it did so, CCSD(T) usually lay towards the others.", "ωB97M-V": 9.62, "PBE0-D3(BJ)": 10.23, "r²SCAN-D4": 10.41, "B2GP-PLYP-D3(BJ)": 10.41}], "agreement": {"margin": 0.05, "all methods": {"on_each_member's_sign": {"agree": 5, "disagree": 0}, "on_each_pair's_order": {"agree": 10, "disagree": 0}}, "PBE0-D3(BJ) against ωB97M-V": {"on_each_member's_sign": {"agree": 5, "disagree": 0}, "on_each_pair's_order": {"agree": 10, "disagree": 0}, "mean_difference": 0.638, "mean_absolute_difference_as_percent_of_the_mean_size": 7.4, "mean_absolute_difference_in_changes_between_members_as_percent_of_their_mean_size": 7.3}, "r²SCAN-D4 against ωB97M-V": {"on_each_member's_sign": {"agree": 5, "disagree": 0}, "on_each_pair's_order": {"agree": 10, "disagree": 0}, "mean_difference": 0.902, "mean_absolute_difference_as_percent_of_the_mean_size": 10.5, "mean_absolute_difference_in_changes_between_members_as_percent_of_their_mean_size": 14.8}, "B2GP-PLYP-D3(BJ) against ωB97M-V": {"on_each_member's_sign": {"agree": 5, "disagree": 0}, "on_each_pair's_order": {"agree": 10, "disagree": 0}, "mean_difference": 0.676, "mean_absolute_difference_as_percent_of_the_mean_size": 7.9, "mean_absolute_difference_in_changes_between_members_as_percent_of_their_mean_size": 26.7}, "CCSD(T) against ωB97M-V": {"on_each_member's_sign": {"agree": 3, "disagree": 0}, "on_each_pair's_order": {"agree": 3, "disagree": 0}, "mean_difference": 0.377, "mean_absolute_difference_as_percent_of_the_mean_size": 4.7, "mean_absolute_difference_in_changes_between_members_as_percent_of_their_mean_size": 9.2}}}, {"quantity": "the threshold at 0 K of dissociative attachment, with the electron on what remains, in eV", "methods_and_checks": ["A threshold is the least energy that an electron has to bring for the parts at rest, with no barrier or resonance calculated, and a negative one means that the step gives out energy. Single points in PySCF, in a triple-zeta basis with diffuse functions (quadruple zeta for CCSD(T)), on ωB97X-D3(BJ) structures, with a shared spin–orbit shift and, unless the value is vertical, zero-point energy. A member may never have been made. Each ion has the lowest form that any start reached. Other isomers weren't searched for, and may lie lower. Thresholds of attachment aren't checked against measurements."], "members": [{"member": "e⁻ + Mo(CNMe) → Mo⁻ + CNMe", "note": "The septet of Mo(CNMe) lies too close to its quintet to be sure of its spin. In the reference determinant of B2GP-PLYP-D3(BJ), Mo(CNMe) is a mixture of spins (⟨S²⟩ is 6.52, against 6.00 for a pure quintet), which makes B2GP-PLYP-D3(BJ) less sure.", "ωB97M-V": -0.14, "PBE0-D3(BJ)": 0.45, "r²SCAN-D4": 0.57, "B2GP-PLYP-D3(BJ)": 0.06, "CCSD(T)": -0.1}, {"member": "e⁻ + Mo(CO)(CNMe) → Mo(CO)⁻ + CNMe", "note": "The methods disagree on the spin of Mo(CO)⁻: the doublet is lower in B2GP-PLYP-D3(BJ), by up to 0.11 eV. The relaxed Mo(CO)⁻ is taken as the quartet in every method. The quintet of Mo(CO)(CNMe) lies too close to its triplet to be sure of its spin. Its own record has more doubts.", "ωB97M-V": 0.69, "PBE0-D3(BJ)": 1.11, "r²SCAN-D4": 1.22, "B2GP-PLYP-D3(BJ)": 1.35, "CCSD(T)": 0.76}, {"member": "e⁻ + Mo(CO)2(CNMe) → Mo(CO)2⁻ + CNMe", "ωB97M-V": 1.21, "PBE0-D3(BJ)": 1.36, "r²SCAN-D4": 1.3, "B2GP-PLYP-D3(BJ)": 1.41, "CCSD(T)": 1.09}, {"member": "e⁻ + Mo(CO)3(CNMe) → Mo(CO)3⁻ + CNMe", "ωB97M-V": 0.58, "PBE0-D3(BJ)": 0.58, "r²SCAN-D4": 0.54, "B2GP-PLYP-D3(BJ)": 0.55}, {"member": "e⁻ + Mo(CO)5(CNMe) → Mo(CO)5⁻ + CNMe", "ωB97M-V": -0.01, "PBE0-D3(BJ)": -0.07, "r²SCAN-D4": -0.22, "B2GP-PLYP-D3(BJ)": 0.05}], "agreement": {"margin": 0.05, "all methods": {"on_each_member's_sign": {"agree": 3, "disagree": 1, "too_close_to_tell": 1}, "on_each_pair's_order": {"agree": 8, "disagree": 1, "too_close_to_tell": 1}}, "PBE0-D3(BJ) against ωB97M-V": {"on_each_member's_sign": {"agree": 3, "disagree": 1, "too_close_to_tell": 1}, "on_each_pair's_order": {"agree": 9, "disagree": 1}, "mean_difference": 0.22, "mean_absolute_difference_as_percent_of_the_mean_size": 46.4, "mean_absolute_difference_in_changes_between_members_as_percent_of_their_mean_size": 50.6}, "r²SCAN-D4 against ωB97M-V": {"on_each_member's_sign": {"agree": 3, "disagree": 1, "too_close_to_tell": 1}, "on_each_pair's_order": {"agree": 8, "disagree": 1, "too_close_to_tell": 1}, "mean_difference": 0.216, "mean_absolute_difference_as_percent_of_the_mean_size": 60.1, "mean_absolute_difference_in_changes_between_members_as_percent_of_their_mean_size": 70.9}, "B2GP-PLYP-D3(BJ) against ωB97M-V": {"on_each_member's_sign": {"agree": 3, "disagree": 1, "too_close_to_tell": 1}, "on_each_pair's_order": {"agree": 9, "disagree": 0, "too_close_to_tell": 1}, "mean_difference": 0.218, "mean_absolute_difference_as_percent_of_the_mean_size": 43.7, "mean_absolute_difference_in_changes_between_members_as_percent_of_their_mean_size": 44.7}, "CCSD(T) against ωB97M-V": {"on_each_member's_sign": {"agree": 3, "disagree": 0}, "on_each_pair's_order": {"agree": 3, "disagree": 0}, "mean_difference": -0.00333, "mean_absolute_difference_as_percent_of_the_mean_size": 11.3, "mean_absolute_difference_in_changes_between_members_as_percent_of_their_mean_size": 14.1}}}]}